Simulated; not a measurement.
{"formula": "Ba3La2PuTe6", "space_group": "C2/m", "property": "magnetic ground state among collinear orders", "method": {"name": "r²SCAN+rVV10", "program": "dft", "known_error": "On compounds of Ce, Yb and the actinides in our tests, it told rightly whether a magnet has a net moment or is an antiferromagnet in 29 of 41, and gave moments to 30 of 43 that have no magnetic order."}, "notes": ["The moments are spins alone, and a site's is that within a sphere whose radius is about 0.4 of its atom's shortest bond.", "A label such as Te3 counts that element's sites, in the structure's order.", "The values with spin–orbit coupling rest on a further run, with no atom moved and the spins started along c. All the others leave it out. A small change in an actinide's spin doesn't show that the coupling matters little.", "The polarisation is averaged over about 0.1 eV.", "A partly filled 5f shell has several states in r²SCAN, and a calculation can end in one that is up to 0.1 eV per atom above the lowest, with another gap and another ranking of the magnetic orders. In our tests, r²SCAN's volumes for metals with moments on plutonium ran from 6% too small to 10% too large.", "The moments on plutonium are the spins alone, without the orbital moment, which opposes the spin and is usually as large or larger. The real moments on plutonium, and their order, may be quite different, and in many such metals they vanish. With five 5f electrons plutonium's real moment is about 1 μB at most, and with six it is zero, so a larger spin here doesn't mean a larger real moment.", "DFT can miss strong correlation in the 5f bands of plutonium, so the real states at the Fermi level may be quite different.", "r²SCAN+rVV10 can give a metal moments that are too large, or that the real one lacks, and can choose the wrong order."], "caution": "Some of these results are doubtful; see the notes after them.", "values": {"magnetic_order": "ferromagnetic", "kind_of_order_is_decided_in_this_method": false, "net_moment_μB_per_formula_unit": 5.98, "magnetisation_T": 0.16, "site_moments_μB": {"Pu": 5.43, "Te3": -0.03}, "spin_polarisation_at_fermi_level_percent": 21, "with_spin_orbit": {"sizes_of_spin_moments_μB": {"Pu": 5.21}, "net_spin_moment_μB_per_formula_unit": 5.95}, "without_it_on_the_same_k_points": {"sizes_of_spin_moments_μB": {"Pu": 5.44}, "net_spin_moment_μB_per_formula_unit": 6.09}, "list_of_orders": [{"order": "spins opposed in none of the Pu–Pu pairs at 4.69 Å, all at 9.55 Å and none at 10.64 Å", "energy_meV_per_magnetic_atom": -27}, {"order": "spins opposed in none of the Pu–Pu pairs at 4.69 Å, all at 9.55 Å and all at 10.64 Å", "energy_meV_per_magnetic_atom": -23}, {"order": "spins opposed in none of the Pu–Pu pairs at 4.69 Å, none at 9.55 Å and all at 10.64 Å", "energy_meV_per_magnetic_atom": -8.5}, {"order": "parallel spins", "energy_meV_per_magnetic_atom": 0}, {"order": "spins opposed in all of the Pu–Pu pairs at 4.69 Å, all at 9.55 Å and half at 10.64 Å", "energy_meV_per_magnetic_atom": 8.5}]}, "structure": {"cell": {"a": 20.751, "b": 4.686, "c": 9.559, "beta": 104.69}, "sites": [["Ba", "2a", 0, 0, 0], ["Ba", "4i", 0.3329, 0, 0.6658], ["La", "4i", 0.3339, 0, 0.1673], ["Pu", "2c", 0, 0, 0.5], ["Te", "4i", 0.1609, 0, 0.5935], ["Te", "4i", 0.1712, 0, 0.073], ["Te", "4i", 0.4959, 0, 0.2646]], "relaxed_in": "r²SCAN+rVV10", "starting_structure": "a calculated one from the Alexandria database"}, "ground_state": {"method": "r²SCAN+rVV10", "program": "dft", "energy_above_hull_meV_per_atom": 29}, "notes_on_the_results": {"notes": ["By their coarse meshes of k-points, the list's energies can be several meV off.", "The magnetic order is undecided, since the states that were compared may fill their orbitals differently. The values are for the one that ends lowest.", "This is the lowest state found from six collinear starts. The list's distances and energies, per Pu, are from rougher runs with fewer k-points, on the structure relaxed from parallel spins. With the two compared states relaxed and with the full k-points, the best other state lies 34 meV per Pu higher. The list leaves out further states, from +54 up.", "The rougher runs and the final ones disagree by far more than their k-points explain, so they probably reached different fillings of the orbitals. So the differences from parallel spins in the list aren't couplings of the spins, and the order is in doubt."]}}